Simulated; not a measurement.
{"formula": "CuPSe4", "space_group": "C2/c", "property": "Bader charges", "method": {"name": "r²SCAN+rVV10, with Bader's analysis of the density", "program": "our DFT code", "known_error": "In our tests on over 100 crystals, our DFT code's and VASP's mean charges of an element differed by 0.01 e in the median, and by about 0.3 e at most, in perchlorates, where our DFT code's match a calculation with all the electrons."}, "notes": ["A Bader charge is not an oxidation state: in a salt it's usually smaller, and in an alloy it also counts how the atoms share the space.", "Our own script averages the atoms' charges, and gives any maximum of the density on a bond between two like atoms of a non-metal or metalloid to those atoms.", "The remaining notes are on the crystal's structure and ground state.", "r²SCAN+rVV10 puts Cu's and Ag's filled d levels too high, so such a compound's gap is typically 0.6 to 1.1 eV too narrow, and can close."], "values": {"mean_charges_e": {"Cu": 0.53, "P": 0.54, "Se": -0.27}, "mean_basin_volumes_Å3": {"Cu": 15.6, "P": 14.9, "Se": 32.8}}, "structure": {"cell": {"a": 12.777, "b": 9, "c": 5.842, "beta": 105.59}, "sites": [["Cu", "4c", 0.25, 0.25, 0], ["P", "4e", 0, 0.7482, 0.25], ["Se", "8f", 0.0992, 0.3743, 0.0601], ["Se", "8f", 0.1354, 0.1288, 0.6717]], "relaxed_in": "r²SCAN+rVV10", "starting_structure": "a calculated one from the Alexandria database"}, "ground_state": {"method": "r²SCAN+rVV10", "program": "our DFT code", "energy_above_hull_meV_per_atom": 45, "magnetic_order": "none"}, "notes_on_the_results": {"notes": ["The remaining notes are on the crystal's structure and ground state.", "The crystal's relaxation began in space group P-1 with 12 atoms in the primitive cell, and ended within 0.03 Å of the higher symmetry of space group C2/c."]}, "run_times": {"this_property": ["Our DFT code, r²SCAN+rVV10 single point with Bader charges (12 atoms, 140 k-points): 26 s on 16 vCPUs (AMD EPYC)."]}}